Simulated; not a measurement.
{"formula": "Ba(AsF6)F", "space_group": "P-1", "property": "point defect", "of": {"defect": "O on F's site", "site": ["F", "2i", 0.1305, 0.1816, 0.5783]}, "method": {"name": "HSE06 supercell at one k-point, with the atoms held where r²SCAN left them after a search in PBEsol, and corrected for its size", "program": "VASP 6.6.1, with our DFT code for the band gap and the permittivities, and pydefect 0.10.1 for the correction"}, "notes": ["Only the nearest neighbours are listed, so longer bonds may be left out.", "The remaining notes are on the crystal's structure and ground state.", "The gap of a halide in r²SCAN is typically 25 to 35% too narrow, by our tests."], "caution": "Some of these results are doubtful; see the notes after them.", "structure": {"cell": {"a": 4.75, "b": 7.469, "c": 7.633, "alpha": 106.83, "beta": 102.17, "gamma": 90.23}, "sites": [["Ba", "2i", 0.1691, 0.3368, 0.2783], ["As", "2i", 0.3543, 0.1872, 0.7902], ["F", "2i", 0.0882, 0.0642, 0.846], ["F", "2i", 0.1305, 0.1816, 0.5783], ["F", "2i", 0.212, 0.3956, 0.9007], ["F", "2i", 0.2851, 0.5809, 0.5994], ["F", "2i", 0.3776, 0.6884, 0.2565], ["F", "2i", 0.4258, 0.7995, 0.9905], ["F", "2i", 0.4899, 0.977, 0.6895]], "relaxed_in": "r²SCAN", "starting_structure": "a guess, made by putting other elements into another crystal's structure, and relaxing or resizing it with learned potentials"}, "values": {"host_band_gap_eV": 6.39, "stable_charges": [1, 0, -1], "transition_levels": [{"charges": "+1/0", "above_valence_band_eV": 1.46, "below_conduction_band_eV": 4.93}, {"charges": "0/-1", "above_valence_band_eV": 2.6, "below_conduction_band_eV": 3.78}]}, "ground_state": {"method": "r²SCAN", "program": "our DFT code", "energy_above_hull_meV_per_atom": 0, "magnetic_order": "none"}, "notes_on_the_results": {"notes": ["Charges from +1 to −1 were calculated, in a supercell of 90 atoms whose images lie 10.9 Å apart. There, at one mean-value k-point, away from Γ, VASP relaxed twelve defect structures with PBEsol, and then, with r²SCAN, the best at each charge that the defect held. A relaxation stops, often at its first step in the second functional, once it is predicted to gain under 4 meV more in the first or 8 meV in the second, and that gain is counted. One that runs out of steps may have up to 50 meV left. The size correction (after Kumagai and Oba) uses a static permittivity of 6.8 to 8.1 by axis. Of three sites it is on the one that is lowest at a charge of −1, by 0.05 and 2.48 eV in PBEsol. Its other charges were started only there, and on another site its levels may differ. Of the seven sites that F has, only three were calculated.", "VASP then ran HSE06 on three of the defect's structures and on the perfect cell, with the atoms held. Those are the states that were stable in r²SCAN or might become so, and the hybrid hasn't tested any other charge. The valence-band top is the perfect cell's highest level, moved by r²SCAN's step from its k-point to the true top, and the gap of 6.4 eV is HSE06's by our DFT code.", "As the Fermi level rises through the gap, the defect's charge goes from +1 to 0, then −1. (+1/0) lies 1.46 eV above the valence-band top and 4.93 eV below the conduction-band bottom. (0/−1) lies 2.60 eV above the valence-band top and 3.78 eV below the conduction-band bottom.", "Counting from the valence-band top, the study from r²SCAN's energies, in the same gap, has (+1/0) at 1.28 eV; (0/−1) at 2.66 eV.", "At a charge of −1, it has 1 As at 1.65 Å, where F had 1 As at 1.73 Å. At a charge of 0, with one unpaired electron and 83% of the atoms' spin on one O, it has 1 As at 1.77 Å, where F had 1 As at 1.73 Å, and lies 0.3 Å off the site. At a charge of +1, it has 1 F at 1.46 Å and 1 As at 1.86 Å, where F had 1 As at 1.73 Å, and lies 0.4 Å off the site, and one F atom has moved 1.2 Å towards the defect's site.", "In the study in r²SCAN, the last hole at a charge of +1 is bound hardly more deeply, if at all, than one that traps itself in the perfect crystal, which gains 1.82 eV with its self-interaction avoided. So it may belong or pass to the host, and that charge may not be stable. HSE06 often makes so wide a gap too narrow, by a few tenths of an eV or, in the widest, by over 2 eV, so levels may lie further from one edge or both than is given, and one just inside the true gap may be missed."], "on_the_method": {"known_error": "Only two deep acceptors' levels were checked, which were 0.06 and 0.13 eV deeper than measured."}}, "run_times": {"this_property": ["Our DFT code, r²SCAN single point (18 atoms, 45 k-points): 18 s on 4 vCPUs (AMD EPYC).", "Our DFT code, HSE06 single point with band energies (18 atoms, 24 k-points, bands at 3 k-points): 83 s on 16 vCPUs (AMD EPYC).", "Our DFT code, r²SCAN single point with band energies (18 atoms, 72 k-points, bands at 4 k-points): 8 s on 16 vCPUs (AMD EPYC).", "Our DFT code, r²SCAN DFPT Γ-point phonons, permittivity and Born charges with their ground state (18 atoms, 45 k-points, further k-points of its own for the field's response): 59 s on 16 vCPUs (AMD EPYC).", "pydefect, finite-size charge corrections, 13 runs: 2 to 3 s each on 4 vCPUs, summing to 29 s.", "Its runs, timed or not, include those on the perfect crystal, and the semilocal search for the defect's structures."]}}